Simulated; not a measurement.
{"formula": "BaPtBr4", "space_group": "I-4m2", "property": "relaxed structure and formation energy", "method": {"name": "r²SCAN+rVV10", "program": "our DFT code"}, "notes": ["A learned potential took the relaxation's first steps, and DFT finished it. No distortion of lower symmetry was looked for, except any that an order of spins or orbitals brings, so the crystal may be unstable against one.", "The values with spin–orbit coupling rest on a further run, with no atom moved. All the others leave it out. In our tests on six compounds, our DFT code and VASP differed by 0.01 eV per atom on average in the coupling's effect on the formation energy.", "The hull is built from a list of measured and predicted phases of these elements, in the same method. Most of those were relaxed by a learned potential and then loosely by DFT, which in a few left the potential's cell as it was.", "In our tests the cohesive energies of 22 transition metals missed by 0.4 eV per atom on average, and a compound carries its elements' errors in proportion.", "The formation energy is relative to bcc Ba, fcc Pt and solid Br₂.", "Our list of phases has no other structure of this formula, so none was compared.", "In our tests on compounds of Rh, Ir, Pd, Pt or Au with oxygen or a halogen, the gap in r²SCAN+rVV10 was typically 30 to 50% narrower than HSE06's, which may itself be too wide.", "With spin–orbit coupling a gap in r²SCAN+rVV10 is usually too narrow, so it needn't be nearer the real one than the gap without."], "values": {"formation_energy_eV_per_atom": -1.334, "energy_above_hull_meV_per_atom": 101, "cohesive_energy_eV_per_atom": 3.71, "band_gap_eV": 1.74, "gap_is_direct": false, "least_direct_gap_eV": 1.79, "density_g_per_cm3": 5.03, "volume_Å3_per_atom": 35.9, "magnetic_order": "none", "formation_energy_with_spin_orbit_eV_per_atom": -1.318, "band_gap_with_spin_orbit_eV": 1.55, "least_direct_gap_with_spin_orbit_eV": 1.62, "dimensions_of_bonding": 3, "is_polar": false, "nearest_neighbours_Å": {"Pt–Br": 2.45, "Ba–Br": 3.28}, "neighbours": {"Ba": "8 Br at 3.28 Å [BaBr₈ cube]", "Pt": "4 Br at 2.45 Å [PtBr₄ square]", "Br": "1 Pt at 2.45 Å and 2 Ba at 3.28 Å"}, "lowest_mixture_of_other_formulas": [{"formula": "BaPtBr6", "space_group": "C2/c", "share_of_atoms": 0.444, "formation_energy_eV_per_atom": -1.193, "structure_is_by_analogy": true}, {"formula": "BaBr2", "space_group": "Pnma", "share_of_atoms": 0.333, "formation_energy_eV_per_atom": -2.556, "structure_is_from": "the Materials Project"}, {"formula": "PtBr", "space_group": "R-3m", "share_of_atoms": 0.222, "formation_energy_eV_per_atom": -0.238, "structure_is_from": "Alexandria"}], "energy_above_that_mixture_meV_per_atom": 101}, "structure": {"cell": {"a": 7.313, "c": 8.057}, "sites": [["Ba", "2a", 0, 0, 0], ["Pt", "2c", 0, 0.5, 0.25], ["Br", "8h", 0.2367, 0.7367, 0.25]], "relaxed_in": "r²SCAN+rVV10", "before_relaxation": {"source": "a calculated one from the Alexandria database", "space_group": "I-4m2", "cell": {"a": 7.489, "c": 8.279}, "sites": [["Ba", "2a", 0, 0, 0], ["Pt", "2c", 0, 0.5, 0.25], ["Br", "8h", 0.2326, 0.7326, 0.25]]}}, "notes_on_the_results": {"notes": ["Through its 8 Br, Ba shares edges with 4 Pt, and corners with 8 Ba. Through its 4 Br, Pt shares edges with 4 Ba.", "No moments survive from a start with parallel spins.", "The band gap is indirect, from the zone-boundary point k = (0.5, 0.5, 0) to the zone-boundary point k = (0.5, 0.5, 0.5). The least direct gap lies at the zone-boundary point k = (0.5, 0.5, 0). Here k is in the reciprocal axes of the conventional cell."], "on_the_method": {"known_error": "On compounds with a large volume per atom in our tests, it missed measured formation enthalpies by 0.06 eV per atom and volumes by 1.7% on average. Its competing phases and elements may have used any of our builds. Put on one zero, their energies agreed within 0.13 meV per atom in nine of ten, but about one magnetic run in fifty ended in another state."}}, "run_times": {"relaxation_and_ground_state": ["The learned potential PET-MAD, first guess at the structure, which DFT may not use (6 atoms): 9 s on 4 vCPUs (AMD EPYC).", "Our DFT code, r²SCAN+rVV10 single point, 2 runs (6 atoms): 8 s (3×3×3 k-mesh) and 11 s (45 k-points, spin-polarised) on 4 vCPUs (Intel Xeon).", "Our DFT code, r²SCAN+rVV10 relaxation, 2 runs (6 atoms): 12 s (45 k-points, 5 steps) and 13 s (192 k-points, 2 steps) on 4 vCPUs (Intel Xeon).", "Our DFT code, r²SCAN+rVV10 single point with band energies, 2 runs (6 atoms, 75 k-points): 16 s (bands at 15 k-points) and 18 s (bands at 37 k-points) on 4 vCPUs (Intel Xeon).", "Our DFT code, r²SCAN+rVV10+SOC single point with band energies (6 atoms, 3×3×3 k-mesh, bands at 10 k-points): 29 s on 4 vCPUs (Intel Xeon).", "Our DFT code, r²SCAN+rVV10+SOC single point with band energies (6 atoms, 3×3×3 k-mesh, with a search for the band edges over many further k-points): 6 s on 16 vCPUs (Intel Xeon).", "Together these used 9.3 vCPU-minutes."]}}